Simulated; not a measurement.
{"formula": "Y5Se", "space_group": "Cm", "property": "plasma frequency and Fermi velocity", "method": {"name": "r²SCAN", "program": "The DFT code and BoltzTraP2 26.3.1", "known_error": "In our tests on 28 metals, its plasma frequencies missed the measured ones by 13% in the median and were mostly too high, most of all in the magnets Fe and FeSn, at 1.7 and 2.6 times the measured."}, "notes": ["BoltzTraP2 interpolated the bands from 353 irreducible k-points. The sums over the Fermi surface are at 300 K, without spin–orbit coupling. The plasma frequency is Drude's, unscreened. All electrons are taken to have one mean free path λ, which isn't calculated. Correlations that make electrons heavier are left out.", "These are the figures of the magnetic order that is given, and can change much with that order.", "The remaining notes are on the crystal's structure and ground state.", "r²SCAN can give a metal moments that are too large, or that the real one lacks, and can choose the wrong order."], "structure": {"cell": {"a": 11.842, "b": 3.705, "c": 8.557, "beta": 101.64}, "sites": [["Y", "2a", 0, 0, 0], ["Y", "2a", 0.0677, 0, 0.419], ["Y", "2a", 0.2976, 0, 0.1814], ["Y", "2a", 0.4021, 0, 0.6597], ["Y", "2a", 0.6931, 0, 0.7902], ["Se", "2a", 0.7669, 0, 0.4411]], "relaxed_in": "r²SCAN", "starting_structure": "a calculated one from the Alexandria database"}, "values": {"plasma_frequency_eV": 1.47, "rms_fermi_velocity_1e5_m_per_s": 2.04, "resistivity_times_mean_free_path_1e-16_ohm_m2": 49.7, "lowest_plasma_frequency_eV": 1.07, "highest_plasma_frequency_eV": 1.87, "resistivity_times_mean_free_path_along_best_axis_1e-16_ohm_m2": 33.7, "resistivity_times_mean_free_path_along_worst_axis_1e-16_ohm_m2": 80.6, "spin_polarisation_of_current_percent": -11}, "ground_state": {"method": "r²SCAN", "program": "dft", "energy_above_hull_meV_per_atom": 121, "magnetic_order": "ferromagnetic"}, "notes_on_the_results": {"notes": ["The plasma frequency is 1.87 eV along b, 1.37 at 18° from [101] and 1.07 along [10−1], with a root mean square of 1.47.", "The resistivity times λ is 33.7 × 10⁻¹⁶ Ω m² along b, 54.7 at 19° from [101] and 80.6 along [10−1], with a harmonic mean of 49.7.", "The mean plasma frequency is 0.98 eV for the majority spin and 1.10 eV for the minority spin, which add in squares. In these sums the two spins have 0.24 and 0.37 states per eV and atom, with root-mean-square velocities of 2.19 and 1.95 × 10⁵ m/s. With one relaxation time, the current's spin polarisation is 11%, in favour of the minority spin."]}, "run_times": {"this_property": ["r²SCAN single point with band energies, 3 runs (6 atoms, 648 k-points, spin-polarised): from 45 s (bands at 320 k-points) to 71 s (bands at 132 k-points) on 16 vCPUs, summing to 2.8 min.", "BoltzTraP2, band interpolation and Boltzmann transport, 2 runs (6 atoms): 3 s (9 bands, 132 irreducible k-points) and 4 s (10 bands, 353 irreducible k-points) on 4 vCPUs (Intel Xeon).", "Together these used 46 vCPU-minutes."]}}